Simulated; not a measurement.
{"formula": "SnPO3F", "space_group": "P2_1/c", "property": "point defect", "of": {"defect": "O vacancy", "site": ["O", "4e", 0.2401, 0.5752, 0.9829]}, "method": {"name": "r²SCAN+rVV10 supercell at one k-point, searched from several starting structures in PBEsol, corrected for its size, and set against HSE06's band edges", "program": "VASP 6.6.1, with our DFT code for the band edges and the permittivity, and pydefect 0.10.1 for the correction", "known_error": "Seven anion vacancies' levels were 0.6 eV from measured ones on average; formation energies were 0.5 eV off for Schottky and Frenkel pairs, nearly all in halides, and a like calculation of neutral oxygen vacancies was 0.8 eV off."}, "notes": ["The remaining notes are on the crystal's structure and ground state.", "The gap in r²SCAN+rVV10 is typically 20 to 30% too narrow, by our tests."], "caution": "Some of these results are doubtful; see the notes after them.", "values": {"host_band_gap_eV": 4.45, "stable_charges": [2, 0], "further_charges_may_be_stable": true, "transition_levels": [{"charges": "+2/0", "above_valence_band_eV": 1.49, "below_conduction_band_eV": 2.96}], "formation_energy_with_fermi_level_at_valence_band_top_eV": {"+2": -1.79, "0": 1.19}, "formation_energy_with_fermi_level_in_mid_gap_eV": 1.19, "growth_for_these_energies": {"favours_the_defect": "most", "chemical_potentials_from_elements_at_0_K_eV": {"O": -3.3}, "in_equilibrium_with": ["solid SnP₂ (structure by analogy)", "solid SnF₂ from the Materials Project"]}, "opposite_growth": {"chemical_potentials_from_elements_at_0_K_eV": {"O": -2.87}, "in_equilibrium_with": ["solid SnP₂O₆F₂ from OQMD", "solid SnF₂ from the Materials Project", "solid SnPO₄ (structure by analogy)"], "adds_to_formation_energy_eV": 0.43}}, "structure": {"cell": {"a": 4.623, "b": 12.443, "c": 6.099, "beta": 98.1}, "sites": [["Sn", "4e", 0.0289, 0.1249, 0.2655], ["P", "4e", 0.4029, 0.6483, 0.8419], ["O", "4e", 0.2132, 0.7302, 0.7071], ["O", "4e", 0.2401, 0.5752, 0.9829], ["O", "4e", 0.3138, 0.1948, 0.5387], ["F", "4e", 0.4998, 0.5718, 0.6614]], "relaxed_in": "r²SCAN+rVV10", "starting_structure": "a calculated one from the Materials Project"}, "ground_state": {"method": "r²SCAN+rVV10", "program": "our DFT code", "energy_above_hull_meV_per_atom": 0, "magnetic_order": "none"}, "notes_on_the_results": {"notes": ["Charges from +2 to 0 were calculated, in a supercell of 96 atoms whose images lie 10.3 Å apart. There, at one mean-value k-point, away from Γ, VASP relaxed eight defect structures with PBEsol, and then, with r²SCAN+rVV10, the best at each charge that the defect held. A relaxation stops, often at its first step in the second functional, once it is predicted to gain under 4 meV more in the first or 8 meV in the second, and that gain is counted. One that runs out of steps may have up to 50 meV left. The size correction (after Kumagai and Oba) uses a static permittivity of 7.8 to 8.9 by axis. Of two sites it is on the one that is lowest at a charge of +2, by 2.02 eV in PBEsol. Its other charges were started only there, and on another site its levels may differ.", "Aligned by the mean electrostatic potential, HSE06's valence-band top lies 0.41 eV below r²SCAN+rVV10's, and its conduction-band bottom 0.37 eV above r²SCAN+rVV10's, whose gap is 3.67 eV with the supercell's settings. These values leave out spin–orbit coupling, which narrows the ground state's gap by 0.02 eV. Unless it is said below, a deep level stays put while those edges move, so its depth changes by that edge's shift.", "The level (+2/0) takes more than one electron at once (negative U), and there the charge +1 lies 1.10 eV higher.", "At a charge of +2, one P atom nearby moves 1.1 Å away from the site, and then has 3 O at 1.48 to 1.63 Å and 1 F at 1.54 Å. At a charge of 0, its nearest P (at first 1.52 Å away) moves about 0.2 Å inwards.", "At a charge of 0 at least one starting structure didn't settle, or rearranged the whole cell, and is left out. It didn't settle on every site, so a lower one may have been missed. No run was made at a negative charge, since the search stops where PBEsol shows no level of the defect's own for more electrons, so such a state isn't ruled out.", "With the Fermi level at the conduction-band bottom, F on O's site and a distant vacancy of F together cost 2.1 eV less, so there this vacancy may turn into such a pair.", "With the Fermi level at the valence-band top, the formation energy is 0.80 eV at a charge of +1. By these runs that charge is never stable.", "F₂ and O₂ are taken as no richer than at 1000 K and 1 bar, and all else is at 0 K. With the Fermi level less than 0.89 eV above the valence-band top its energy is below zero, so it would form until it had pushed the Fermi level back.", "Only the nearest neighbours are listed, so longer bonds may be left out. HSE06 often makes so wide a gap too narrow, by a few tenths of an eV or, in the widest, by over 2 eV, so levels may lie further from one edge or both than is given, and one just inside the true gap may be missed. The edges' error also passes into the formation energies of charged states, and of those with a shallow or localised carrier."]}, "run_times": {"this_property": ["Our DFT code, r²SCAN single point (24 atoms, 24 k-points): 14 s on 4 vCPUs (AMD EPYC).", "Our DFT code, r²SCAN single point (24 atoms, 112 k-points): 11 s on 16 vCPUs (AMD EPYC).", "Our DFT code, r²SCAN single point with band energies, 3 runs (24 atoms): from 7 s (24 k-points, bands at 24 k-points) to 13 s (56 k-points, bands at 4 k-points) on 16 vCPUs (AMD EPYC), summing to 33 s.", "Our DFT code, HSE06 single point with band energies (24 atoms, 18 k-points, bands at 1 k-point): 2.1 min on 16 vCPUs (AMD EPYC).", "Our DFT code, r²SCAN DFPT Γ-point phonons, permittivity and Born charges with their ground state (24 atoms, 24 k-points, further k-points of its own for the field's response): 65 s on 16 vCPUs (AMD EPYC).", "pydefect, finite-size charge corrections, 8 runs: 2 to 3 s each on 4 vCPUs, summing to 17 s.", "Its runs, timed or not, include those on the perfect crystal, and any on an element, but not those behind its hull of competing phases."]}}